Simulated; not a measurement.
{"formula": "BaGd2PdO5", "space_group": "P4/mbm", "property": "magnetic ordering temperature, exchange couplings and magnons", "method": {"name": "r²SCAN fit to collinear orders' energies, with a classical Monte Carlo", "program": "The DFT code and UppASD 6.0.2", "known_error": "Our tests had too few crystals with such spins to give its error."}, "notes": ["These values belong to the calculated collinear order, which may well not be the real one, and another order would have others.", "The couplings are from the energies of collinear orders, with the relaxed crystal held. 14 runs were made, in cells of up to 36 atoms. The k-meshes have 16 to 36 points.", "The model leaves out anisotropy, which can hold a collinear order against a small gain.", "The Curie–Weiss temperature is much rougher than an ordering temperature, and can have the wrong sign where couplings compete.", "A coupling's neighbours are the number of such pairs that an atom of its first site has, on average.", "With the same couplings, quantum spins S would have mean-field and Curie–Weiss temperatures (S + 1)/S times as large as these classical ones.", "The model leaves out the spins' dipolar energy, which matters where they order at a few kelvin.", "The remaining notes are on the crystal's structure and ground state.", "The gap in r²SCAN is typically 20 to 30% too narrow, by our tests.", "r²SCAN can choose the wrong magnetic order, or give one to a crystal that really has none."], "caution": "Some of these results are doubtful; see the notes after them.", "values": {"neel_temperature_K": null, "mean_field_temperature_K": null, "curie_weiss_temperature_K": -11, "model_keeps_the_order": false, "magnon_bandwidth_meV": null, "mean_spins_with_what_they_induce_μB": {"Gd": 7.0}, "chief_couplings": [{"pair": "Gd–Gd", "distance_Å": 3.25, "neighbours": 1, "spins": "parallel", "J_meV": 0.57}, {"pair": "Gd–Gd", "distance_Å": 3.45, "neighbours": 4, "spins": "opposed", "J_meV": -0.72}, {"pair": "Gd–Gd", "distance_Å": 4.89, "neighbours": 2, "spins": "parallel", "J_meV": -0.25}, {"pair": "Gd–Gd", "distance_Å": 5.88, "neighbours": 2, "spins": "parallel", "J_meV": -0.02}, {"pair": "Gd–Gd", "distance_Å": 6.1, "neighbours": 1, "spins": "parallel", "J_meV": 0.01}, {"pair": "Gd–Gd", "distance_Å": 6.5, "neighbours": 4, "spins": "opposed", "J_meV": 0.0}]}, "structure": {"cell": {"a": 6.608, "c": 5.882}, "sites": [["Ba", "2a", 0, 0, 0], ["Gd", "4h", 0.1736, 0.6736, 0.5], ["Pd", "2d", 0, 0.5, 0], ["O", "2b", 0, 0, 0.5], ["O", "8k", 0.3586, 0.8586, 0.2548]], "relaxed_in": "r²SCAN", "starting_structure": "a measured one from the Crystallography Open Database"}, "ground_state": {"method": "r²SCAN", "program": "dft", "energy_above_hull_meV_per_atom": 0, "magnetic_order": "antiferromagnetic"}, "notes_on_the_results": {"notes": ["They are fitted to E = −Σ J e·e over pairs of unit vectors, so a positive J favours parallel spins. There are 7 couplings, out to 6.6 Å, which take in those of longer bonds. Of the couplings, 1 is too small to tell from none, and taken as none. The fit misses the energies by 0.00 meV per spin, where those energies span 2.9 meV per spin.", "All of one atom's couplings add up to: Gd +2.92 meV. In such a sum each counts as positive where it favours this order. In the model, parallel spins lie 2.9 meV per spin above this order, with the structure held.", "Cooled in UppASD, the model ends in another collinear order, 0.04 meV per spin below this order. That gain is 2.7% of the cooled state's energy. In that state the Gd–Gd pairs at 5.88 Å that are parallel in this order have a mean cosine of −1.00.", "In a classical Monte Carlo (UppASD) the cooled state orders at 5.9 K, against 12 K in mean field. Since that state isn't the collinear order that was calculated, neither of its temperatures is given as a value. In one direction its order has next to no stiffness, since its layers or chains are hardly coupled or since couplings cancel, and a lone layer or chain of such spins never quite orders. So the Monte Carlo's figure is only an estimate: the temperature at which the order spreads across the finite sample that was simulated, or across one of its layers. Whether and where the real crystal orders would depend on its anisotropy and on quantum fluctuations, which are left out."]}, "run_times": {"this_property": ["r²SCAN single point, 12 runs (spin-polarised): from 20 s (18 atoms, 36 k-points) to 78 s (36 atoms, 18 k-points) on 4 vCPUs (AMD EPYC), summing to 8.3 min.", "r²SCAN single point, 2 runs (36 atoms, 18 k-points, spin-polarised): 16 to 20 s each on 16 vCPUs (AMD EPYC).", "UppASD, classical Heisenberg Monte Carlo temperature scan with the model's ground state (4 spins and 28 couplings per cell, supercells of some thousands of spins): 35 s on 16 vCPUs (AMD EPYC).", "Together these used 52 vCPU-minutes."]}}